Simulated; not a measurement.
{"formula": "TmCuSb2", "space_group": "P4/nmm", "property": "relaxed structure and formation energy", "method": {"name": "r²SCAN", "program": "our DFT code", "known_error": "On compounds of trivalent lanthanides with 4f in the core in our tests, it missed measured volumes by 1.5% and five formation enthalpies by 0.1 eV per atom on average. Its competing phases and elements may have used one too. Put on one zero, their energies agreed within 0.13 meV per atom in nine of ten, but about one magnetic run in fifty ended in another state."}, "notes": ["A learned potential took the relaxation's first steps, and DFT finished it. No distortion of lower symmetry was looked for, except any that an order of spins or orbitals brings, so the crystal may be unstable against one.", "The values with spin–orbit coupling rest on a further run, with no atom moved. All the others leave it out. The coupling's change in the states at the Fermi level is from a coarse mesh of k-points, which in our tests left it up to 0.06 per eV per atom off.", "The hull is built from a list of measured and predicted phases of these elements, in the same method. Most of those were relaxed by a learned potential and then loosely by DFT, which in a few left the potential's cell as it was.", "The states at the Fermi level are averaged over about 0.1 eV.", "A label such as Sb1 counts that element's sites, in the structure's order.", "Our list of phases has no other structure of this formula, so none was compared.", "Tm is calculated as trivalent, with its 4f electrons held in the core, so their moment and levels are left out. Its PAW file is pslibrary's, regenerated with an added f projector that was set by agreement with VASP.", "Holding 4f in the core leaves false steps in formation energy from one lanthanide to the next. The energy above the hull mostly cancels these steps. A frozen 4f shell overstates the lanthanides' contraction. In our r²SCAN tests against measured cells, insulators' volumes were typically 2% too large with Pr or Nd and 1 to 2% too small with Dy to Tm, against 0.5% too large with Y, La or Lu.", "Its values with spin–orbit coupling are our DFT code's without it, plus the changes that VASP finds in r²SCAN, since our DFT code can't add it with our PAW files that hold 4f electrons in the core."], "structure": {"origin_choice": 2, "cell": {"a": 4.23, "c": 9.919}, "sites": [["Tm", "2c", 0.25, 0.25, 0.252], ["Cu", "2a", 0.75, 0.25, 0], ["Sb", "2b", 0.75, 0.25, 0.5], ["Sb", "2c", 0.25, 0.25, 0.8384]], "relaxed_in": "r²SCAN", "before_relaxation": {"source": "a calculated one from the Materials Project", "space_group": "P4/nmm", "origin_choice": 2, "cell": {"a": 4.263, "c": 9.771}, "sites": [["Tm", "2c", 0.25, 0.25, 0.2535], ["Cu", "2a", 0.75, 0.25, 0], ["Sb", "2b", 0.75, 0.25, 0.5], ["Sb", "2c", 0.25, 0.25, 0.8393]]}}, "values": {"formation_energy_eV_per_atom": -0.642, "energy_above_hull_meV_per_atom": 16, "band_gap_eV": 0.0, "states_at_fermi_level_per_eV_per_atom": 0.3, "unenhanced_sommerfeld_coefficient_mJ_per_K2_per_mol_of_atoms": 0.7, "density_g_per_cm3": 8.91, "volume_Å3_per_atom": 22.18, "magnetic_order_without_4f_moments": "none", "formation_energy_with_spin_orbit_eV_per_atom": -0.64, "band_gap_with_spin_orbit_eV": 0.0, "states_at_fermi_level_with_spin_orbit_per_eV_per_atom": 0.31, "dimensions_of_bonding": 3, "is_polar": false, "nearest_neighbours_Å": {"Cu–Sb": 2.65, "Sb–Sb": 2.99, "Tm–Sb": 3.12}, "neighbours": {"Tm": "8 Sb (4 at 3.12 and 4 at 3.24 Å) and 4 Cu at 3.27 Å [distorted cuboctahedron]", "Cu": "4 Sb at 2.65 Å, 4 Cu at 2.99 Å and 4 Tm at 3.27 Å", "Sb1": "4 Sb at 2.99 Å and 4 Tm at 3.24 Å", "Sb2": "4 Cu at 2.65 Å and 4 Tm at 3.12 Å"}, "lowest_mixture_of_other_formulas": [{"formula": "TmSb", "space_group": "Fm-3m", "share_of_atoms": 0.5, "formation_energy_eV_per_atom": -1.317, "structure_is_from": "the Materials Project"}, {"formula": "Cu", "share_of_atoms": 0.25}, {"formula": "Sb", "share_of_atoms": 0.25}], "energy_above_that_mixture_meV_per_atom": 16}, "notes_on_the_results": {"notes": ["The formation energy is relative to hcp Tm (taken without spin, though weak 5d moments would lower it by about 25 meV per atom), fcc Cu and rhombohedral Sb.", "The relaxed crystal is itself among the listed phases, one from the Materials Project, and the Materials Project or the COD lists a sample in its space group.", "No lower state came from starting with parallel spins.", "Its electrons could fill whole bands, but these overlap the next by at least 0.99 eV."]}, "run_times": {"relaxation_and_ground_state": ["Our DFT code, r²SCAN single point, 5 runs (8 atoms): from 10 s (196 k-points, light settings) to 21 s (486 k-points) on 4 vCPUs (AMD EPYC), summing to 74 s.", "Our DFT code, r²SCAN relaxation (8 atoms, 216 k-points, 5 steps): 26 s on 4 vCPUs (AMD EPYC).", "Our DFT code, r²SCAN single point with band energies, 3 runs (8 atoms, 256 k-points): from 16 s (bands at 15 k-points) to 30 s (bands at 126 k-points) on 4 vCPUs (AMD EPYC), summing to 63 s.", "Our DFT code, r²SCAN single point with band energies (8 atoms, 256 k-points, bands at 403 k-points): 9 s on 16 vCPUs (AMD EPYC)."]}}